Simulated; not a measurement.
{"formula": "In9Ga2Bi", "space_group": "P4/mmm", "property": "electric field gradients and quadrupole couplings", "method": {"name": "r²SCAN", "program": "dft", "known_error": "In our tests on 74 crystals, 83 quadrupole couplings of various elements lay typically 10% from the measured ones, and within 25% four times in five, though small ones can be far off."}, "notes": ["Spin–orbit coupling is left out, which can move the gradients at and beside In and Bi. In our tests it moved some heavy elements' by next to nothing, and Bi's in Bi₂Se₃ by over half."], "caution": "Some of these results are doubtful; see the notes after them.", "values": {"sites": null}, "structure": {"cell": {"a": 4.783, "c": 13.443}, "sites": [["In", "1a", 0, 0, 0], ["In", "2e", 0, 0.5, 0.5], ["In", "2g", 0, 0, 0.3374], ["In", "4i", 0, 0.5, 0.1794], ["Ga", "2h", 0.5, 0.5, 0.3448], ["Bi", "1c", 0.5, 0.5, 0]], "relaxed_in": "r²SCAN", "starting_structure": "a calculated one from the Alexandria database"}, "ground_state": {"method": "r²SCAN", "program": "dft", "energy_above_hull_meV_per_atom": 74, "magnetic_order": "none"}, "notes_on_the_results": {"notes": ["The gradients are for atoms at rest. Vzz is the tensor's principal value of largest size, in 10²¹ V/m², and η its asymmetry. C_Q is the size of eQVzz/h, for ²⁰⁹Bi, which has spin 9/2 and Q = −422 mb (arXiv:2503.19488). A site's number counts its element's sites in the structure's order. None is given as a value, since a gradient at Bi didn't settle.", "The gradient at Bi didn't settle, since its Vzz of about +6.63 changes by 2.50 on a coarser mesh of k-points.", "Vzz at other sites: In1 −1.19, In2 −1.31, In3 −1.13, In4 +1.19, Ga −0.85. Vzz at In1, In2, In3 and Ga is unsure, since it changes much with the k-points.", "At another element's site that isn't called unsure, a coarser mesh of k-points may change the gradient by up to a quarter, or by 0.04 × 10²¹ V/m² where it is small.", "The remaining notes are on the crystal's structure and ground state.", "The crystal's relaxation moved far from the starting structure."]}, "run_times": {"this_property": ["r²SCAN single point with electric field gradients (12 atoms, 588 k-points, 800 eV cutoff): 35 s on 16 vCPUs (AMD EPYC).", "r²SCAN single point with electric field gradients (12 atoms, 288 k-points, 800 eV cutoff): 93 s on 4 vCPUs (AMD EPYC).", "Together these used 16 vCPU-minutes."]}}